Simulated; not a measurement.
{"material": "P2₁3 RhSi(110) on P6/mmm LaZn₅(11-21)", "family": "joints between two conductors", "design": {"substrate": "LaZn5", "film": "RhSi", "fit": 1}, "method": "One abrupt interface between two stoichiometric slabs in vacuum, at 0 K, with the film strained to the substrate. Indices are on the axes of each space group's standard setting. Each crystal was relaxed beforehand in r²SCAN+rVV10 in VASP. The learned potential PET-MAD ranked its faces and endings, and with D3 chose the arrangement, and but for magnetic metals and some other magnets set the film's thinning and inner displacements and each slab's far face, which DFT holds as they are. r²SCAN+rVV10 in our DFT code (PAW, 480 eV, dipole correction) relaxed up to 6 Å on each side of the interface, and the same atoms of each slab alone, for up to three pairs of endings. The values are those of the pair with the highest work of separation less the cost of its two cuts, which is the potential's less what the bare slabs gain in DFT.", "check_against_measurements": {"summary": "The works were compared with published values for 30 pairs. The 6 pairs of solid elements, whose values rest on estimated surface energies, were 0.27 J/m² off (root mean square), but the 24 of a metal on a carbide, nitride or boride, mostly measured as liquid drops and then raised by 28% (the median by which the solid metals' calculated surface energies exceed their liquids' measured surface tensions), were 1.3 J/m² too high on average, and their differences hardly beat predicting none (1.15 against 1.26 J/m²). The work functions of 41 faces, nearly all of elements, were 0.31 eV off, and 0.11 eV too low on average. Works between other compounds, and the distance, are unchecked. About a fifth of the library was added after this comparison: most of its magnets, ordered alloys and semimetals, every crystal of over 24 atoms, and those with Pr, Nd or a noble gas.", "properties": {"work of separation": {"bar": "missed, with an error in a change of 1.18 J/m², against a bar of 0.45 and 1.44 for predicting no change", "least_change_taken_as_resolved": "1.45 J/m²"}, "contact potential": {"bar": "missed, with an error in a change of 0.41 eV, against a bar of 0.30 and 0.82 for predicting no change", "least_change_taken_as_resolved": "0.45 eV"}}}, "warnings": ["Nothing tests how far the two crystals would react in time, or whether this interface could be grown. Other faces, endings or oxygen contents can give very different values."], "substrate": {"formula": "LaZn5", "space_group": "P6/mmm", "lattice_lengths_A": [5.41, 5.41, 4.183], "face": "(11-21)", "cells_in_the_ending": 1, "outer_planes_before_relaxing": "LaZn₄, Zn at 1.1 Å, LaZn₄ at 2.3 Å", "on_the_relaxed_bare_face": "each element's outermost atom lies at a depth of 0.0 Å for Zn and 0.1 Å for La", "bare_work_function_eV": 3.73}, "film": {"formula": "RhSi", "space_group": "P2_13", "lattice_lengths_A": [4.678, 4.678, 4.678], "face": "(110)", "cells_in_the_ending": 1, "outer_planes_before_relaxing": "Si, RhSi at 0.6 Å, Rh at 1.2 Å, Rh at 1.6 Å", "on_the_relaxed_bare_face": "each element's outermost atom lies at a depth of 0.0 Å for Si and 0.6 Å for Rh", "note": "The lattice lengths are the unstrained crystal's, and the bare levels the strained film's.", "bare_work_function_eV": 5.11}, "fit": "3 cells of RhSi(110) on 2 of LaZn₅(11-21), with [1-10] along [1-213], in 93.4 Å² and 168 atoms; the film is strained by +4.6% and −3.9% in the plane and +0.5% along its normal", "values": {"work_of_separation_J_per_m2": 2.47, "shortest_distance_across_A": 2.32, "contact_potential_eV": 1.38}, "standard_errors": {"work_of_separation_J_per_m2": 0.02, "contact_potential_eV": 0.09, "shortest_distance_across_A": 0.01}, "definitions": {"work_of_separation_J_per_m2": "The energy to part the interface into two relaxed slabs, with the film still strained.", "shortest_distance_across_A": "The shortest distance between an atom of the substrate and one of the film.", "contact_potential_eV": "The film's work function less the substrate's, on the bare faces that join.", "standard_errors": "Rough allowances for tied endings, a field in a slab, charge in r²SCAN's bands or a semimetal's gap on the k-mesh. They aren't statistical, and leave out the method's own error."}, "search": ["the learned potential PET-MAD, with D3's dispersion, relaxed 32 placings of 2 pairs of endings, and has a work of separation of 2.79 J/m² for this one", "LaZn₅ ends, before relaxing and in one cell of its face, in LaZn₄, Zn at 1.1 Å, LaZn₄ at 2.3 Å", "RhSi ends, before relaxing and in one cell of its face, in Si, RhSi at 0.6 Å, Rh at 1.2 Å, Rh at 1.6 Å", "RhSi is chiral, and the search may have laid it in either hand"], "other_endings": ["in the same DFT with LaZn₅ ending in Zn, LaZn₄ at 1.1 Å, Zn at 2.3 Å, which ranks 0.04 J/m² behind: contact potential +1.20 eV and work of separation 2.44 J/m², with a bare work function of 3.91 eV for LaZn₅ and Si–Zn nearest across (its joined cell's furthest atom, of Zn, moved 0.79 Å)", "another pair of endings ties with the first, in this ranking or in the potential's alone, so its values could have come first"], "bonding": "shortest distance across 2.32 Å (Si–Zn, the film's atom first); contacts within 1.17 times their covalent radii and 0.7 Å of both atoms' shortest: Si–Zn 7.5 per nm² at 2.32–2.64 Å, Rh–Zn 11.8 per nm² at 2.59–2.98 Å, Rh–La 3.2 per nm² at 2.92–3.53 Å, Si–La 2.1 per nm² at 2.96–2.99 Å", "structure": {"cell_A": [[6.838, 0.0, 0.0], [-0.838, 13.651, 0.0], [0.0, 0.0, 40.32]], "symbols": "Zn La Zn Zn Zn Zn Zn La Zn Zn Zn Zn Zn La Zn Zn Zn Zn Zn La Zn Zn Zn Zn Zn La Zn Zn Zn Zn Zn La Zn Zn Zn Zn Zn La Zn Zn Zn Zn Zn La Zn Zn Zn Zn Zn La Zn Zn Zn Zn Zn La Zn Zn Zn Zn Zn La Zn Zn Zn Zn Zn La Zn Zn Zn Zn Si Rh Si Rh Rh Rh Si Si Si Rh Si Rh Rh Rh Si Si Si Rh Si Rh Rh Rh Si Si Si Rh Si Rh Rh Rh Si Si Si Rh Si Rh Rh Rh Si Si Si Rh Si Rh Rh Rh Si Si Si Rh Si Rh Rh Rh Si Si Si Rh Si Rh Rh Rh Si Si Si Rh Si Rh Rh Rh Si Si Si Rh Si Rh Rh Rh Si Si Si Rh Si Rh Rh Rh Si Si Si Rh Si Rh Rh Rh Si Si", "substrate_atoms": 72, "positions_from_the_learned_potential_A": [[2.89, 3.7, 7.14], [5.14, 1.59, 7.81], [2.55, 6.16, 7.79], [0.42, 3.9, 7.8], [4.94, 4.93, 7.87], [1.79, 1.58, 7.87], [0.22, 6.22, 8.93], [2.54, 4.04, 10.17], [0.42, 1.73, 10.1], [4.72, 6.3, 10.1], [2.81, 0.61, 10.12], [5.97, 3.98, 10.11], [4.92, 1.81, 11.23], [-0.0, 6.43, 12.36], [4.7, 4.16, 12.36], [2.56, 1.88, 12.36], [0.21, 3.02, 12.36], [3.42, 6.43, 12.36], [2.35, 4.22, 13.5], [4.7, 2.06, 14.62], [2.14, 6.55, 14.62], [0.01, 4.32, 14.67], [4.49, 5.4, 14.63], [1.22, 2.07, 14.61], [-0.22, 6.66, 15.73], [2.11, 4.46, 16.98], [-0.08, 2.13, 16.95], [4.28, 6.71, 16.8], [2.33, 1.04, 16.66], [5.49, 4.43, 17.0], [4.4, 2.27, 18.06], [5.84, 13.58, 19.29], [4.15, 4.53, 19.41], [1.89, 2.08, 18.76], [6.51, 3.46, 19.35], [2.4, 13.61, 18.8], [2.47, 10.52, 7.14], [4.73, 8.41, 7.81], [2.13, 12.98, 7.79], [0.0, 10.73, 7.8], [4.52, 11.76, 7.87], [1.37, 8.41, 7.87], [-0.2, 13.04, 8.93], [2.12, 10.87, 10.17], [-0.0, 8.56, 10.1], [4.3, 13.12, 10.1], [2.39, 7.44, 10.12], [5.55, 10.81, 10.11], [4.5, 8.63, 11.23], [-0.42, 13.26, 12.36], [4.28, 10.98, 12.36], [2.14, 8.71, 12.36], [-0.21, 9.84, 12.36], [3.0, 13.26, 12.36], [1.93, 11.05, 13.5], [4.3, 8.85, 14.58], [1.7, 13.45, 14.52], [-0.48, 11.12, 14.6], [4.04, 12.27, 14.61], [0.84, 8.85, 14.6], [-0.67, 13.47, 15.72], [1.67, 11.33, 16.72], [-0.41, 9.07, 16.96], [3.89, 13.58, 16.84], [1.9, 7.85, 16.79], [5.12, 11.28, 16.93], [4.01, 9.09, 17.78], [-0.35, 6.78, 19.07], [3.57, 11.23, 19.02], [1.65, 9.29, 18.87], [6.12, 10.27, 19.55], [3.08, 6.91, 18.94], [0.41, 1.12, 33.18], [5.88, 12.5, 32.66], [4.59, 0.16, 32.53], [3.9, 2.39, 31.94], [2.22, 0.2, 31.8], [6.34, 1.09, 30.94], [1.54, 2.49, 31.31], [4.93, 12.41, 30.43], [3.84, 1.06, 29.99], [2.4, 12.48, 29.42], [1.14, 0.21, 29.43], [0.34, 2.45, 28.69], [5.56, 0.17, 28.4], [2.79, 1.09, 27.74], [4.84, 2.47, 27.76], [1.41, 12.43, 27.15], [0.43, 1.08, 26.69], [5.87, 12.47, 26.11], [4.52, 0.22, 26.12], [3.79, 2.44, 25.41], [2.19, 0.16, 25.16], [6.29, 1.14, 24.45], [1.43, 2.45, 24.46], [4.89, 12.42, 23.9], [3.76, 1.1, 23.35], [2.32, 12.51, 22.85], [1.04, 0.23, 22.63], [0.28, 2.42, 21.98], [5.51, 0.08, 22.0], [2.8, 1.13, 21.06], [4.89, 2.33, 21.01], [1.5, 12.32, 20.58], [0.13, 5.67, 33.18], [6.44, 3.4, 32.66], [4.31, 4.71, 32.53], [3.62, 6.94, 31.94], [1.94, 4.75, 31.8], [6.06, 5.64, 30.94], [1.26, 7.04, 31.31], [5.49, 3.31, 30.43], [3.56, 5.61, 29.99], [2.96, 3.38, 29.42], [0.86, 4.76, 29.43], [0.06, 7.0, 28.69], [5.28, 4.72, 28.4], [2.51, 5.64, 27.74], [4.56, 7.02, 27.76], [1.97, 3.33, 27.15], [0.15, 5.63, 26.69], [6.42, 3.37, 26.11], [4.24, 4.77, 26.12], [3.5, 6.99, 25.48], [1.9, 4.71, 25.14], [5.95, 5.61, 24.44], [1.15, 6.99, 24.5], [5.44, 3.28, 23.8], [3.61, 5.57, 23.41], [2.89, 3.37, 22.83], [0.74, 4.73, 22.67], [0.06, 6.99, 22.2], [5.28, 4.62, 21.81], [2.54, 5.67, 21.15], [4.55, 6.97, 21.3], [1.95, 3.46, 20.61], [-0.15, 10.22, 33.18], [6.16, 7.95, 32.66], [4.03, 9.26, 32.53], [3.34, 11.49, 31.94], [1.66, 9.3, 31.8], [5.78, 10.19, 30.94], [0.98, 11.59, 31.31], [5.21, 7.86, 30.43], [3.28, 10.16, 29.99], [2.68, 7.93, 29.42], [0.58, 9.31, 29.43], [-0.22, 11.55, 28.69], [5.0, 9.28, 28.4], [2.23, 10.19, 27.74], [4.29, 11.58, 27.76], [1.69, 7.88, 27.15], [-0.13, 10.18, 26.69], [6.14, 7.92, 26.11], [3.96, 9.32, 26.12], [3.23, 11.54, 25.43], [1.61, 9.28, 25.12], [5.7, 10.21, 24.44], [0.86, 11.57, 24.46], [5.15, 7.86, 23.86], [3.35, 10.16, 23.42], [2.77, 7.87, 22.93], [0.52, 9.32, 22.75], [-0.21, 11.52, 22.04], [5.08, 9.19, 21.85], [2.34, 10.21, 21.26], [4.39, 11.51, 21.23], [1.74, 7.92, 20.83]], "relaxed_positions_A": [[2.89, 3.7, 7.14], [5.14, 1.59, 7.81], [2.55, 6.16, 7.79], [0.42, 3.9, 7.8], [4.94, 4.93, 7.87], [1.79, 1.58, 7.87], [0.22, 6.22, 8.93], [2.54, 4.04, 10.17], [0.42, 1.73, 10.1], [4.72, 6.3, 10.1], [2.81, 0.61, 10.12], [5.97, 3.98, 10.11], [4.92, 1.81, 11.23], [0.0, 6.43, 12.36], [4.7, 4.16, 12.36], [2.56, 1.88, 12.36], [0.21, 3.02, 12.36], [3.42, 6.43, 12.36], [2.35, 4.22, 13.5], [4.7, 2.05, 14.61], [2.16, 6.56, 14.62], [0.0, 4.31, 14.67], [4.5, 5.42, 14.64], [1.24, 2.06, 14.63], [-0.2, 6.66, 15.75], [2.12, 4.47, 16.96], [-0.06, 2.12, 17.0], [4.33, 6.72, 16.83], [2.32, 1.02, 16.7], [5.51, 4.42, 17.02], [4.4, 2.26, 18.04], [5.79, 13.59, 19.34], [4.14, 4.5, 19.47], [1.92, 2.08, 18.82], [6.48, 3.4, 19.41], [2.42, 13.6, 18.85], [2.47, 10.52, 7.14], [4.73, 8.41, 7.81], [2.13, 12.98, 7.79], [0.0, 10.73, 7.8], [4.52, 11.76, 7.87], [1.37, 8.41, 7.87], [-0.2, 13.04, 8.93], [2.12, 10.87, 10.17], [-0.0, 8.56, 10.1], [4.3, 13.12, 10.1], [2.39, 7.44, 10.12], [5.55, 10.81, 10.11], [4.5, 8.63, 11.23], [-0.42, 13.26, 12.36], [4.28, 10.98, 12.36], [2.14, 8.71, 12.36], [-0.21, 9.84, 12.36], [3.0, 13.26, 12.36], [1.93, 11.05, 13.5], [4.31, 8.85, 14.57], [1.71, 13.44, 14.55], [-0.46, 11.13, 14.62], [4.04, 12.26, 14.62], [0.85, 8.86, 14.62], [-0.69, 13.46, 15.74], [1.68, 11.31, 16.77], [-0.41, 9.02, 17.0], [3.88, 13.55, 16.86], [1.91, 7.82, 16.82], [5.15, 11.27, 16.97], [4.0, 9.08, 17.77], [-0.3, 6.71, 19.12], [3.59, 11.18, 19.08], [1.67, 9.25, 18.92], [6.11, 10.25, 19.59], [3.1, 6.89, 18.98], [0.42, 1.11, 33.24], [5.9, 12.49, 32.72], [4.6, 0.15, 32.6], [3.91, 2.38, 32.01], [2.23, 0.19, 31.87], [6.35, 1.08, 31.0], [1.55, 2.48, 31.37], [4.94, 12.4, 30.49], [3.85, 1.05, 30.05], [2.41, 12.47, 29.48], [1.15, 0.2, 29.49], [0.35, 2.44, 28.76], [5.57, 0.16, 28.47], [2.8, 1.08, 27.81], [4.86, 2.46, 27.82], [1.43, 12.42, 27.21], [0.44, 1.07, 26.75], [5.88, 12.46, 26.18], [4.53, 0.21, 26.18], [3.78, 2.45, 25.51], [2.18, 0.17, 25.18], [6.27, 1.13, 24.52], [1.44, 2.45, 24.5], [4.86, 12.41, 23.97], [3.81, 1.08, 23.44], [2.37, 12.5, 22.9], [1.08, 0.22, 22.73], [0.31, 2.43, 22.08], [5.55, 0.08, 22.06], [2.78, 1.13, 21.1], [4.88, 2.32, 21.21], [1.49, 12.34, 20.64], [0.14, 5.66, 33.24], [6.45, 3.39, 32.72], [4.32, 4.7, 32.6], [3.63, 6.93, 32.01], [1.95, 4.74, 31.87], [6.08, 5.63, 31.0], [1.27, 7.03, 31.37], [5.5, 3.3, 30.49], [3.57, 5.6, 30.05], [2.97, 3.37, 29.48], [0.87, 4.75, 29.49], [0.07, 6.99, 28.76], [5.29, 4.71, 28.47], [2.53, 5.63, 27.81], [4.58, 7.02, 27.82], [1.98, 3.32, 27.21], [0.16, 5.62, 26.75], [6.44, 3.36, 26.18], [4.25, 4.76, 26.18], [3.49, 6.99, 25.54], [1.9, 4.71, 25.16], [5.96, 5.61, 24.49], [1.16, 6.99, 24.55], [5.42, 3.29, 23.87], [3.62, 5.56, 23.47], [2.98, 3.33, 22.86], [0.78, 4.76, 22.76], [0.06, 7.01, 22.25], [5.31, 4.63, 21.85], [2.54, 5.65, 21.2], [4.56, 6.98, 21.35], [1.92, 3.45, 20.69], [-0.14, 10.21, 33.24], [6.17, 7.94, 32.72], [4.05, 9.25, 32.6], [3.35, 11.48, 32.01], [1.67, 9.29, 31.87], [5.8, 10.18, 31.0], [0.99, 11.58, 31.37], [5.22, 7.85, 30.49], [3.29, 10.15, 30.05], [2.69, 7.92, 29.48], [0.59, 9.3, 29.49], [-0.21, 11.54, 28.76], [5.01, 9.27, 28.47], [2.25, 10.18, 27.81], [4.3, 11.57, 27.82], [1.7, 7.87, 27.21], [-0.11, 10.17, 26.75], [6.16, 7.91, 26.18], [3.97, 9.31, 26.18], [3.2, 11.55, 25.51], [1.62, 9.27, 25.17], [5.69, 10.21, 24.49], [0.88, 11.56, 24.51], [5.16, 7.86, 23.92], [3.33, 10.15, 23.47], [2.8, 7.86, 22.97], [0.53, 9.33, 22.82], [-0.19, 11.55, 22.09], [5.07, 9.21, 21.91], [2.31, 10.22, 21.3], [4.38, 11.51, 21.33], [1.74, 7.92, 20.88]], "largest_force_eV_per_A": 0.031}, "run_times": ["structure search with the learned potential PET-MAD and D3 (168 atoms): 299 s on 16 vCPUs (AMD EPYC).", "r²SCAN+rVV10 relaxation of a slab in our DFT code, 5 runs (72 to 168 atoms): 120 to 3,050 s each on 16 vCPUs (AMD EPYC, Intel Xeon).", "r²SCAN+rVV10 single point of a slab in our DFT code, 2 runs (168 atoms): 277 to 401 s each on 60 vCPUs (Intel Xeon).", "r²SCAN+rVV10 single point of a slab in our DFT code, 3 runs (72 to 96 atoms): 125 to 151 s each on 16 vCPUs (AMD EPYC)."]}